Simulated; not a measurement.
{"formula": "BiNbO4", "space_group": "P-1", "property": "surface energy and band edges", "of": {"face": "(0 1 1)", "termination": "O, with O at 0.40 Å and O at 0.69 Å beneath it as cut"}, "method": {"name": "r²SCAN on a slab, with HSE06 for the band edges that are marked so", "program": "dft", "known_error": "In our tests on ten faces, ionisation energies were on average 0.4 eV off in HSE06 and 0.8 in r²SCAN, and up to 1.1 and 1.7 too low (MgO), and seven faces' affinities 0.3 and 0.4 eV off on average, and up to 0.9 and 1.2; the surface energy is untested."}, "notes": ["The cut parts a slightly buckled plane of atoms, and a face that ends in the whole plane can have very different values.", "The slab is bare and stoichiometric. A learned potential (PET-OMat) chose its cut and starting positions, from which r²SCAN relaxed it, with its middle held. A reconstruction may have been missed.", "The remaining notes are on the crystal's structure and ground state.", "A real form can lie above another if it is made at high pressure or temperature. DFT can also misrank two forms, as r²SCAN puts rutile above anatase, and hcp Co above bcc.", "With spin–orbit coupling a gap in r²SCAN is usually too narrow, so it needn't be nearer the real one than the gap without."], "caution": "Some of these results are doubtful; see the notes after them.", "values": {"surface_energy_J_per_m2": 0.86, "ionisation_energy_eV": 7.56, "electron_affinity_eV": 4.51, "ionisation_energy_hse06_eV": 8.07, "electron_affinity_hse06_eV": 4.23, "gap_at_face_eV": 3.05, "tensile_surface_stress_averaged_over_directions_N_per_m": -0.4, "outer_atoms_move_out_from_slab_middle_A": {"O": 0.33}}, "structure": {"cell": {"a": 5.543, "b": 7.651, "c": 7.973, "alpha": 77.79, "beta": 89.74, "gamma": 92.86}, "sites": [["Bi", "2i", 0.2169, 0.1667, 0.1264], ["Bi", "2i", 0.2651, 0.1219, 0.6282], ["Nb", "2i", 0.255, 0.6747, 0.1779], ["Nb", "2i", 0.2768, 0.6554, 0.6783], ["O", "2i", 0.0386, 0.8442, 0.6472], ["O", "2i", 0.0626, 0.4534, 0.7177], ["O", "2i", 0.0586, 0.894, 0.1765], ["O", "2i", 0.2011, 0.6704, 0.9515], ["O", "2i", 0.3434, 0.6808, 0.4472], ["O", "2i", 0.4209, 0.448, 0.2286], ["O", "2i", 0.4599, 0.1701, 0.8612], ["O", "2i", 0.4943, 0.104, 0.3219]], "relaxed_in": "r²SCAN", "starting_structure": "a measured one from the Crystallography Open Database", "slab": {"atoms": 72, "thickness_A": 18.2, "surface_cell": {"a": 5.54, "b": 9.81, "gamma": 92.4}}}, "ground_state": {"method": "r²SCAN", "program": "dft", "energy_above_hull_meV_per_atom": 8, "magnetic_order": "none"}, "notes_on_the_results": {"notes": ["Relaxing moves O atoms by up to 1.1 Å, so the values are of a face that has rearranged, and may no longer end as it was cut.", "The surface stress isn't converged with thickness: a thinner slab gives -0.2 N/m.", "The cut breaks 11.0 Bi–O (2.27 to 2.66 Å) and 7.4 Nb–O (2.18 to 2.24 Å) bonds per nm², besides 3.7 Bi–O (2.78 Å) contacts, for the two new faces together.", "The values leave out spin–orbit coupling, which takes the crystal's gap from 3.05 to 2.94 eV, and can move both band edges.", "Another cut of this face gives 0.9 J/m².", "The remaining notes are on the crystal's structure and ground state.", "The crystal lies 8 meV per atom above another structure of this formula, a measured one (COD 1532718) in space group Pnna.", "Without spin–orbit coupling, a wide gap in r²SCAN of an oxide of Bi is typically within about 10% of the measured edge of absorption."]}, "run_times": {"this_property": ["The learned potential PET-OMat, first guess at the structure, which DFT may not use (24 atoms): 14 s on 4 vCPUs (Intel Xeon).", "The learned potential PET-OMat, screening and relaxations of candidate slabs, 4 runs: from 2.9 min (at most 128 atoms, 1 face) to 9.9 min (at most 128 atoms, 16 faces) on 16 vCPUs (AMD EPYC), summing to 22 min.", "r²SCAN relaxation in a fixed cell, 10 runs (cell with vacuum): from 20 s (48 atoms, 9 k-points, 9 steps) to 52 s (72 atoms, 9 k-points, 10 steps) on 16 vCPUs (AMD EPYC), summing to 5.7 min.", "r²SCAN single point, 18 runs: from 8 s (24 atoms, 48 k-points) to 30 s (72 atoms, 12 k-points, cell with vacuum) on 16 vCPUs (AMD EPYC), summing to 5.2 min.", "r²SCAN single point with band energies, 5 runs (72 atoms, 12 k-points, cell with vacuum): from 51 s (bands at 22 k-points) to 79 s (bands at 29 k-points) on 16 vCPUs (AMD EPYC), summing to 5.3 min.", "r²SCAN single point with band energies, 2 runs (24 atoms, bands at 1 k-point): 12 s (18 k-points) and 14 s (24 k-points) on 4 vCPUs (AMD EPYC).", "HSE06 single point with band energies (24 atoms, 18 k-points, bands at 1 k-point): 31 s on 16 vCPUs (AMD EPYC).", "HSE06 single point, 5 runs (48 atoms, 6 k-points, cell with vacuum): 14 to 20 min each on 16 vCPUs (AMD EPYC), summing to 83 min.", "Together these used 32 vCPU-hours.", "These runs were for 5 cuts of its faces together."]}}